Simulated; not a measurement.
{"formula": "La10Ge3P3", "space_group": "P-62m", "property": "magnetic ground state among collinear orders", "method": {"name": "r²SCAN", "program": "dft", "known_error": "On metals with no moment on V to Ni or in an f shell in our tests, it told rightly whether a magnet has a net moment or is an antiferromagnet in 4 of 7, gave moments to 7 of 18 that have no magnetic order, and made weak magnets' moments several times too large. Its competing phases and elements may have used any of our builds. Put on one zero, their energies agreed within 0.13 meV per atom in nine of ten, but about one magnetic run in fifty ended in another state."}, "caution": "Some of these results are doubtful; see the notes after them.", "values": {"magnetic_order": "none", "kind_of_order_is_decided_in_this_method": false, "net_moment_μB_per_formula_unit": 0.0, "list_of_orders": [{"order": "parallel spins (0.3 μB on La)", "energy_meV_per_magnetic_atom": 0}, {"order": "spins opposed in 1/3 of the La3–La3 pairs at 5.19 Å (0.3 μB on La)", "energy_meV_per_magnetic_atom": 9.9}, {"order": "spins opposed in 2/3 of the La3–La3 pairs at 5.19 Å (0.2 μB on La)", "energy_meV_per_magnetic_atom": 16.2}, {"order": "no moments", "energy_meV_per_magnetic_atom": 21}]}, "structure": {"cell": {"a": 8.965, "c": 6.634}, "sites": [["La", "3f", 0.2574, 0, 0], ["La", "3g", 0.7496, 0, 0.5], ["La", "4h", "1/3", "2/3", 0.2669], ["Ge", "3f", 0.6151, 0, 0], ["P", "3g", 0.3791, 0, 0.5]], "relaxed_in": "r²SCAN", "starting_structure": "a calculated one from the Alexandria database"}, "ground_state": {"method": "r²SCAN", "program": "dft", "energy_above_hull_meV_per_atom": 99}, "notes_on_the_results": {"notes": ["By their coarse meshes of k-points, the list's energies can be several meV off.", "The magnetic order is undecided, since the lowest states are too close to rank with confidence. One of them has a net moment of 4.1 μB per formula unit, and the values are for another.", "This is the lowest state found from 17 collinear starts. The list's distances and energies, per magnetic atom, are from rougher runs with fewer k-points, on the structure relaxed from parallel spins. With the two compared states relaxed and with the full k-points, this state lies 1.5 meV per magnetic atom below parallel spins. The atoms that count as magnetic here are 2/5 of the La."]}}